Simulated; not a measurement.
{"formula": "Na3Li3Fe2F12", "space_group": "Ia-3d", "property": "altermagnetism and spin splitting", "method": {"name": "r²SCAN+U (U = 2.5 eV on Fe)", "program": "dft", "known_error": "Its classing of a given order agreed with a second analysis for all 137 antiferromagnets in our tests, and r²SCAN overstated the largest splitting by 40% in the one metal that we set against photoemission (Yang et al., arXiv:2405.12575)."}, "notes": ["These values belong to the calculated collinear order, which may well not be the real one, and another order would have others.", "In the calculated order, spins are opposed in half of the Fe–Fe pairs at 5.33 Å and in 2/3 at 6.15 Å. The real crystal's pattern can be another.", "The remaining notes are on the crystal's structure and ground state.", "In our tests on five chlorides and bromides, the gap in r²SCAN with a U was up to 1.5 eV too narrow. We have tested no fluoride, whose gap may be several eV too narrow.", "r²SCAN+U can choose the wrong magnetic order, or give one to a crystal that really has none."], "caution": "The crystal's structure or ground state is in some doubt; see the notes after the results.", "structure": {"cell": {"a": 12.309}, "sites": [["Na", "24c", 0.125, 0, 0.25], ["Li", "24d", 0.375, 0, 0.25], ["Fe", "16a", 0, 0, 0], ["F", "96h", 0.0303, 0.0505, 0.6464]], "relaxed_in": "r²SCAN+U (U = 2.5 eV on Fe)", "starting_structure": "a measured one from the Crystallography Open Database"}, "values": {"is_altermagnet": true, "largest_spin_moment_within_a_sphere_μB": 4.1, "wave_type": "g", "mean_splitting_in_the_top_1_eV_of_filled_states_eV": 0.001, "mean_splitting_in_the_bottom_1_eV_of_empty_states_eV": 0.0, "largest_splitting_in_those_filled_states_eV": 0.013, "is_clearly_below_other_sorts_of_order": false, "best_other_order_less_best_altermagnet_meV_per_magnetic_atom": 0.2}, "ground_state": {"method": "r²SCAN+U", "program": "dft", "energy_above_hull_meV_per_atom": 0, "magnetic_order": "antiferromagnetic", "kind_of_order_is_decided_in_this_method": false}, "notes_on_the_results": {"notes": ["It is an altermagnet, of g-wave type. No translation or inversion takes one spin's atoms to the other's, but a twofold rotation does. So the two spins' bands are split, with a sign that changes across four surfaces through Γ. Of the orders that were searched, the best that isn't an altermagnet lies within 0.5 meV per Fe of it, which is too close to rank. An order that alternates from cell to cell is no altermagnet. For each of the 3 distinct ways to double the cell, the one that is most like this order was also run, with no atom moved from this order's own relaxed structure. The lowest of those, which alternates across the (110) planes, lies within 0.5 meV per Fe of it, which is too close to rank. The energy that is given for the best other order counts the lowest of the doubled cells too.", "The splittings leave out spin–orbit coupling, and are between each band and the same band of the other spin at its k-point. A mean splitting is over a mesh of 251 k-points that is skewed to keep off the planes where symmetry allows no splitting. The largest splitting found in the top 1 eV of the filled states is 0.013 eV, between −0.94 and −0.92 eV from the valence top, at a point near k = (0.59, 0.24, 0.01). Bands are paired in order of energy, which understates a splitting where they cross. Here k is in the reciprocal axes of the conventional cell.", "The remaining notes are on the crystal's structure and ground state.", "The magnetic order is undecided, since the lowest states are too close to rank with confidence.", "The gap depends on the order: in r²SCAN+U and on the same k-points, another state, with a net moment of 2.5 μB per formula unit, has a gap that is 0.09 eV narrower."]}, "run_times": {"this_property": ["r²SCAN+U single point with band energies, 2 runs (80 atoms, 4×4×4 k-mesh, spin-polarised): 1.9 min (bands at 63 k-points) and 6.6 min (bands at 62 k-points) on 16 vCPUs.", "r²SCAN+U single point, 4 runs (spin-polarised): from 23 s (80 atoms, 32 k-points) to 4.0 min (160 atoms, 16 k-points) on 16 vCPUs, summing to 7.5 min.", "Together these used 4.3 vCPU-hours."]}}